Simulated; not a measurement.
{"formula": "MgTi3N", "space_group": "Cmcm", "property": "plasma frequency and Fermi velocity", "method": {"name": "r²SCAN", "program": "The DFT code and BoltzTraP2 26.3.1", "known_error": "In our tests on 28 metals, its plasma frequencies missed the measured ones by 13% in the median and were mostly too high, most of all in the magnets Fe and FeSn, at 1.7 and 2.6 times the measured."}, "notes": ["BoltzTraP2 interpolated the bands from 273 irreducible k-points. The sums over the Fermi surface are at 300 K, without spin–orbit coupling. The plasma frequency is Drude's, unscreened. All electrons are taken to have one mean free path λ, which isn't calculated. Correlations that make electrons heavier are left out."], "structure": {"cell": {"a": 3.044, "b": 11.653, "c": 8.499}, "sites": [["Mg", "4c", 0, 0.2552, 0.25], ["Ti", "4c", 0, 0.9787, 0.25], ["Ti", "8f", 0, 0.3856, 0.5273], ["N", "4a", 0, 0, 0]], "relaxed_in": "r²SCAN", "starting_structure": "a calculated one from the Alexandria database"}, "values": {"plasma_frequency_eV": 2.7, "rms_fermi_velocity_1e5_m_per_s": 2.77, "resistivity_times_mean_free_path_1e-16_ohm_m2": 19.5, "lowest_plasma_frequency_eV": 2.15, "highest_plasma_frequency_eV": 3.52, "resistivity_times_mean_free_path_along_best_axis_1e-16_ohm_m2": 11.8, "resistivity_times_mean_free_path_along_worst_axis_1e-16_ohm_m2": 33.1}, "ground_state": {"method": "r²SCAN", "program": "dft", "energy_above_hull_meV_per_atom": 108, "magnetic_order": "none"}, "notes_on_the_results": {"notes": ["The plasma frequency is 3.52 eV along a, 2.22 along b and 2.15 along c, with a root mean square of 2.70. On their own k-mesh, these sums have 0.55 states per eV and atom at the Fermi level.", "The resistivity times λ is 11.8 × 10⁻¹⁶ Ω m² along a, 25.8 along b and 33.1 along c, with a harmonic mean of 19.5."]}, "run_times": {"this_property": ["r²SCAN single point with band energies, 3 runs (10 atoms, 320 k-points): from 11 s (bands at 106 k-points) to 13 s (bands at 320 k-points) on 16 vCPUs (AMD EPYC), summing to 35 s.", "BoltzTraP2, band interpolation and Boltzmann transport, 2 runs (10 atoms, 7 bands): 3 s (106 irreducible k-points) and 4 s (273 irreducible k-points) on 4 vCPUs (AMD EPYC).", "Together these used 9.8 vCPU-minutes."]}}